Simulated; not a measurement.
{"property": "core-level binding energies and their shifts (XPS)", "surface": "α-cristobalite SiO₂(101) with 4.9 Si–CH₃ per nm²", "species": "CF2 (difluorocarbene), after a reaction on the surface. It has become CHF2 (with H from the slab, bonded to the surface's C). Within the slab 1 C–H bond opened.", "structure_from": "r²SCAN+rVV10 in our DFT code relaxed it, after a search with a learned potential. That search was for the whole adsorbate and met this product on the way, so other products may lie lower, and the barrier to it wasn't calculated. In that functional it lies at -2.82 eV from the clean slab and the free adsorbate.", "series": ["Core levels of the products of the adsorption of CF2 on α-cristobalite SiO₂(101), changing how the surface is ended"], "slab": "The slab was cut from the bulk crystal, with two sheets of tetrahedra. Its lowest layers are held at the bulk's places, and their cut bonds are capped with H. Its top was annealed with the learned potential PET-MAD-S 1.6, and r²SCAN+rVV10 then chose among several forms. Here its cell has 56 O, 32 Si, 32 H, 9 C and 2 F in all, on 1.63 nm², which makes 0.61 of the added species per nm².", "definition": "A binding energy is the energy that takes one electron out of that atom's core shell, with the other electrons relaxed and the nuclei held, as in the main line of an X-ray photoelectron spectrum (XPS). It counts from the clean face's vacuum level, with the substrate's own lines held where they are on the clean face, as spectra are aligned in practice. A measured spectrum counts from the sample's Fermi level, and so lies several eV lower, so it's the distances between the lines here, the substrate's included, that compare with one. A shift is this line less the other, so that a positive one is a higher binding energy. Its initial-state part is the change in the depth of the shell's Kohn–Sham level without a hole, and its final-state part is the rest, which is negative where the hole is better screened. Satellites, multiplets and vibrations are left out.", "method": "Plane-wave PAW DFT in VASP 6.6.1, in r²SCAN, HSE06 and PBEsol, all on that one structure, with a cutoff of 450 eV, real-space projectors, Gaussian smearing of 0.05 eV, the Γ point, and the Coulomb kernel cut off across the vacuum. The PAW files are O, Si_GW, H, C and F. Each energy is the difference of two self-consistent total energies, with and without the hole (ΔSCF). The hole is spherical and has no spin, and the rest of the core is frozen. The runs have no spin. The electron leaves the slab. Our own classical correction turns the thin slab, with a hole in every cell, into a thick solid with one hole. It treats the hole as a charge in a layered dielectric (after Komsa and Pasquarello, Phys. Rev. Lett. 110, 095505, 2013), whose permittivity is the slab's own answer to a field in r²SCAN. With a hole the bands' fillings are held, with few or no empty bands, so VASP's warnings of too few bands and of their order are expected. The energy is minimised until a step gains under 3 meV, or for at most 16 steps (twice, if those still gain over 30), in PBEsol from the ground state's orbitals, and then in each other functional from the last one's. That aims at the state which grows out of the ground state, though where the hole pulls an empty level down, electrons can drift into it. Charges are Bader's, from critic2, and count the hole's own. They're only a rough guide to a shift, since a hole makes its atom's basin swell, and the border between two atoms of one element moves easily. So a species' gain of Bader electrons overstates what the hole draws from the slab, most of all where its atom is bonded to the surface. A bond here is a distance within about 0.4 Å of the sum of two covalent radii.", "scale": "The calculation gives only differences, so each functional is made to match one measured line of each element, which no shift depends on: C 1s at 290.84 eV in CH4 gas (as given by Wang and Chong, 2025); F 1s at 694.31 eV in HF gas (as given by Beach, 1985); O 1s at 539.9 eV in H2O gas (as given by Ozaki et al., 2016); Si 2p3/2 at 107.1 eV in SiH4 gas (our estimate from the 107.3 eV that Ozaki et al., 2016 give for Si 2p, which we take for the doublet's centre).", "known_errors": "Our lab check was on OH, water and small molecules on oxides, half of them on TiO₂. r²SCAN missed 14 measured shifts between two lines of one element in one sample by 0.30 eV on average, or 11% of their mean size (HSE06 by 0.31 eV and PBEsol by 0.29 eV), and by 1.1 at most, and had the right sign in 14 of the 14 of 0.2 eV or more. It missed 4 distances between lines of unlike elements by 0.34 eV on average, or 0.16% (HSE06 by 0.26 eV and PBEsol by 0.53 eV), and by 0.5 at most. That met our own marks. It had no case like this one, with such a species on this sort of substrate, so these values' errors may be larger. On the molecules by which we chose the PAW files, r²SCAN's shifts differed on average from those of all-electron PySCF, whose whole core relaxes, by 0.05 eV for C (1%; 10 molecules; 0.03 eV in the final-state part alone), 0.03 eV for F (3%; 8 molecules; 0.01 eV in the final-state part alone), 0.03 eV for O (2%; 8 molecules; 0.05 eV in the final-state part alone) and 0.18 eV for Si (7%; 6 molecules; 0.11 eV in the final-state part alone). In tests on a few insulators and semiconductors, a line moved by 0.03 eV on average and 0.16 at most with the holes twice as far apart, at the same coverage (21 holes, in PBEsol); by 0.03 eV on average and 0.10 at most with a thicker slab (9 holes, in PBEsol); by 0.01 eV on average and 0.08 at most with a finer k-mesh (15 holes, in PBEsol); by 0.03 eV on average and 0.13 at most with a cutoff of 600 eV and exact projectors (9 holes, in r²SCAN). Between our thin slabs of one compound, the distance of the substrate's own lines from each other varies by up to about 0.4 eV (0.7 in SrTiO₃). No shift of a surface species from a free molecule was checked against measurements, and such a one also has the error of the face's vacuum level. The lines are for this coverage, and include the field of the species in the other cells. In three PBEsol tests outside metals, a quarter of the coverage moved a line by 0.14 to 0.37 eV, or 14 to 27% of the species' change to the vacuum level. A line also depends on its structure: bonds 0.02 Å shorter moved one molecule's Hf 4f by 0.22 eV.", "substrate": {"about": "Its own lines are of a hole on one atom near the clean slab's middle, which is only 4 Å under its outermost atoms, moved by their initial-state shifts to the mean of that element's atoms there.", "binding_energy_eV": {"Si 2p3/2": {"r²SCAN": 107.46, "HSE06": 107.46, "PBEsol": 107.22}, "O 1s": {"r²SCAN": 536.82, "HSE06": 536.75, "PBEsol": 536.8}}, "electronic_permittivity_in_the_slab's_middle_in_r²SCAN": 2.3, "change_of_the_vacuum_level_from_the_clean_face's_in_r²SCAN_eV": 0.38}, "lines": [{"line": "C 1s", "atom": "C1", "which_is": "C in CHF2, bonded to H and 2 F, and to C of the surface", "atoms_like_it_with_itself": 1, "bond_lengths_ang": {"H": [1.1], "F": [1.37, 1.37], "surface C": [1.5]}, "height_over_the_clean_face's_outermost_heavy_atom_ang": 0.5, "binding_energy_eV": {"r²SCAN": 294.59, "HSE06": 294.72, "PBEsol": 294.44}, "shifts": [{"from": "free CF2's C bonded to 2 F", "eV": {"r²SCAN": -3.61, "HSE06": -3.84, "PBEsol": -3.68}, "initial-state_part_in_r²SCAN_eV": -1.44, "final-state_part_in_r²SCAN_eV": -2.17}], "in_r²SCAN": {"bader_charge_without_and_with_the_hole_e": [1.13, 0.17], "species'_gain_of_bader_electrons_with_the_hole": 0.65, "correction_for_the_hole's_images_already_included_eV": 2.1}}, {"line": "F 1s", "atom": "F2", "which_is": "F in CHF2, bonded to C", "atoms_like_it_with_itself": 2, "bond_lengths_ang": {"C": [1.37]}, "height_over_the_clean_face's_outermost_heavy_atom_ang": 1.7, "binding_energy_eV": {"r²SCAN": 691.84, "HSE06": 691.83, "PBEsol": 691.83}, "shifts": [{"from": "free CF2's F bonded to C", "eV": {"r²SCAN": -3.65, "HSE06": -3.63, "PBEsol": -3.7}, "initial-state_part_in_r²SCAN_eV": -2.53, "final-state_part_in_r²SCAN_eV": -1.12}], "in_r²SCAN": {"bader_charge_without_and_with_the_hole_e": [-0.67, 0.07], "species'_gain_of_bader_electrons_with_the_hole": 0.35, "range_of_the_like_atoms'_initial-state_shifts_from_this_one_eV": [0.0, 0.09], "correction_for_the_hole's_images_already_included_eV": 2.19}}, {"line": "C 1s", "atom": "C3", "which_is": "surface C bonded to 2 H and Si, and to C of the species", "atoms_like_it_with_itself": 1, "bond_lengths_ang": {"H": [1.09, 1.09], "Si": [1.86], "species C": [1.5]}, "height_over_the_clean_face's_outermost_heavy_atom_ang": -0.5, "binding_energy_eV": {"r²SCAN": 289.55, "HSE06": 289.6, "PBEsol": 289.57}, "in_r²SCAN": {"bader_charge_without_and_with_the_hole_e": [-0.69, -1.37], "correction_for_the_hole's_images_already_included_eV": 2.02}}], "agreement_of_the_functionals": {"shifts_whose_sign_they_agree_on": 2, "shifts_whose_sign_they_disagree_on": 0, "their_mean_span": "0.15 eV, or 4% of the shifts' mean size"}, "clean_face's_top_atoms'_binding_energies_in_r²SCAN_eV": ["C bonded to 3 H and Si, 0.0 Å deep: 289.29", "C bonded to 3 H and Si, 0.5 Å deep: 289.20"], "structure": {"about": "In Å, with z along the outward normal. The atoms with lines are numbered, and the rest of the species and the slab's nearest atoms follow.", "cell_ang": [[12.857, 0.0, 0.0], [-2.052, 12.692, 0.0], [0.0, 0.0, 21.0]], "atoms": ["C1 0.00 0.00 0.00", "F2 -0.27 0.55 1.23", "C3 0.38 1.06 -0.99", "H -0.87 -0.60 -0.28", "F 1.05 -0.87 0.19", "H 1.30 1.55 -0.64", "H -0.41 1.82 -0.98", "Si 0.50 0.47 -2.75", "H 3.31 -1.46 -0.80", "O -1.00 0.08 -3.24", "O 1.12 1.61 -3.70", "O 1.43 -0.85 -2.85", "H 3.43 0.83 -0.39", "H -0.30 4.05 -0.36", "O -3.42 0.01 -2.21", "O 0.30 -3.15 -2.21", "H -1.34 -3.94 0.22", "H -3.96 -2.09 -0.18", "H 1.44 4.27 -0.17", "O -2.30 2.31 -2.83", "C 4.15 -2.14 -0.94"]}, "run_times": ["the ground state of a slab in VASP, in PBEsol and then r²SCAN and then HSE06, with its answer to a field (131 atoms): 892 s on 16 vCPUs (Intel Xeon).", "a core hole of a slab in VASP, in PBEsol and then r²SCAN and then HSE06, 3 runs (131 atoms): 546 to 738 s each on 16 vCPUs (AMD EPYC, Intel Xeon)."]}